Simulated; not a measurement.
{"property": "core-level binding energies and their shifts (XPS)", "surface": "hydroxylated wurtzite ZnO(0001), with 5.6 bridging OH per nm²", "species": "H2O (water), adsorbed whole. Its O is bonded to 1 Zn of the surface. It donates 2 hydrogen bonds. Within the slab 4 Zn–O bonds opened.", "structure_from": "r²SCAN+rVV10 in our DFT code relaxed it, after a search with a learned potential. It's the lowest structure found in which the adsorbate stays whole, and its reactions, which may lead lower, weren't searched for. In that functional it lies at -1.16 eV from the clean slab and the free adsorbate.", "series": ["Core levels after adsorption of the hydrides of C, N, O and F on hydroxylated wurtzite ZnO(0001), with 5.6 bridging OH per nm², changing the element", "Core levels after adsorption of water and the alcohols, ROH, on hydroxylated wurtzite ZnO(0001), with 5.6 bridging OH per nm², changing the group R", "Core levels after adsorption of OHx on hydroxylated wurtzite ZnO(0001), with 5.6 bridging OH per nm², changing the number of H", "Core levels after adsorption of oxidants on hydroxylated wurtzite ZnO(0001), with 5.6 bridging OH per nm², changing the oxidant", "Core levels after adsorption of H2O on hydroxylated (0001) faces of semiconductors, changing the compound", "Core levels after adsorption of H2O on hydroxylated crystalline oxides, changing the oxide"], "slab": "The slab was cut from the bulk crystal, with 4 bilayers, of which the lowest 2 are held. It has one OH for every two top Zn, at places that were sought with the learned potential PET-MAD and ranked in r²SCAN+rVV10. Its back has H on half of the O, which fills its bands. Here its cell has 14 H, 55 O and 48 Zn in all, on 1.08 nm², which makes 0.92 of the added species per nm². The slab is undoped, so the field of the crystal's spontaneous polarisation isn't screened by carriers.", "definition": "A binding energy is the energy that takes one electron out of that atom's core shell, with the other electrons relaxed and the nuclei held, as in the main line of an X-ray photoelectron spectrum (XPS). It counts from the clean face's vacuum level, with the substrate's own lines held where they are on the clean face, as spectra are aligned in practice. A measured spectrum counts from the sample's Fermi level, and so lies several eV lower, so it's the distances between the lines here, the substrate's included, that compare with one. A shift is this line less the other, so that a positive one is a higher binding energy. Its initial-state part is the change in the depth of the shell's Kohn–Sham level without a hole, and its final-state part is the rest, which is negative where the hole is better screened. Satellites, multiplets and vibrations are left out.", "method": "Plane-wave PAW DFT in VASP 6.6.1, in r²SCAN, HSE06 and PBEsol, all on that one structure, with a cutoff of 450 eV, real-space projectors, Gaussian smearing of 0.05 eV, the Γ point, and the Coulomb kernel cut off across the vacuum. The PAW files are H, O and Zn. Each energy is the difference of two self-consistent total energies, with and without the hole (ΔSCF). The hole is spherical and has no spin, and the rest of the core is frozen. The runs have no spin. The electron leaves the slab. Our own classical correction turns the thin slab, with a hole in every cell, into a thick solid with one hole. It treats the hole as a charge in a layered dielectric (after Komsa and Pasquarello, Phys. Rev. Lett. 110, 095505, 2013), whose permittivity is the slab's own answer to a field in r²SCAN. With a hole the bands' fillings are held, with few or no empty bands, so VASP's warnings of too few bands and of their order are expected. The energy is minimised until a step gains under 3 meV, or for at most 16 steps (twice, if those still gain over 30), in PBEsol from the ground state's orbitals, and then in each other functional from the last one's. That aims at the state which grows out of the ground state, though where the hole pulls an empty level down, electrons can drift into it. Charges are Bader's, from critic2, and count the hole's own. They're only a rough guide to a shift, since a hole makes its atom's basin swell, and the border between two atoms of one element moves easily. So a species' gain of Bader electrons overstates what the hole draws from the slab, most of all where its atom is bonded to the surface. A bond here is a distance within about 0.4 Å of the sum of two covalent radii.", "scale": "The calculation gives only differences, so each functional is made to match one measured line of each element, which no shift depends on: O 1s at 539.9 eV in H2O gas (as given by Ozaki et al., 2016); Zn 2p3/2 at 1021.8 eV from the Fermi level in zinc (as given by the X-Ray Data Booklet), with HSE06 made to match r²SCAN on ZnMe2 gas instead. ", "known_errors": "Our lab check was on OH, water and small molecules on oxides, half of them on TiO₂. r²SCAN missed 14 measured shifts between two lines of one element in one sample by 0.30 eV on average, or 11% of their mean size (HSE06 by 0.31 eV and PBEsol by 0.29 eV), and by 1.1 at most, and had the right sign in 14 of the 14 of 0.2 eV or more. It missed 4 distances between lines of unlike elements by 0.34 eV on average, or 0.16% (HSE06 by 0.26 eV and PBEsol by 0.53 eV), and by 0.5 at most. That met our own marks. The scale of Zn is set in a metallic crystal, and carries over to other materials less well. On such scales r²SCAN's binding energies of gases were off from measurements by -0.1 to +0.1 eV for Sn, -1.2 to -0.3 eV for Ti, -1.1 to -0.3 eV for Cr, +0.3 to +0.4 eV for Fe and +0.2 to +0.9 eV for Co (at most 0.3%), and no other element was tested. A distance between such a line and another element's has that error too, and shifts between like compounds should be surer. On the molecules by which we chose the PAW files, r²SCAN's shifts differed on average from those of all-electron PySCF, whose whole core relaxes, by 0.03 eV for O (2%; 8 molecules; 0.05 eV in the final-state part alone) and 0.14 eV for Zn (6%; 3 molecules; 0.29 eV in the final-state part alone). In tests on a few insulators and semiconductors, a line moved by 0.03 eV on average and 0.16 at most with the holes twice as far apart, at the same coverage (21 holes, in PBEsol); by 0.03 eV on average and 0.10 at most with a thicker slab (9 holes, in PBEsol); by 0.01 eV on average and 0.08 at most with a finer k-mesh (15 holes, in PBEsol); by 0.03 eV on average and 0.13 at most with a cutoff of 600 eV and exact projectors (9 holes, in r²SCAN). Between our thin slabs of one compound, the distance of the substrate's own lines from each other varies by up to about 0.4 eV (0.7 in SrTiO₃). No shift of a surface species from a free molecule was checked against measurements, and such a one also has the error of the face's vacuum level. The lines are for this coverage, and include the field of the species in the other cells. In three PBEsol tests outside metals, a quarter of the coverage moved a line by 0.14 to 0.37 eV, or 14 to 27% of the species' change to the vacuum level. A line also depends on its structure: bonds 0.02 Å shorter moved one molecule's Hf 4f by 0.22 eV.", "substrate": {"about": "Its own lines are of a hole on one atom near the clean slab's middle, which is only 5 Å under its outermost atoms, moved by their initial-state shifts to the mean of that element's atoms there.", "doubt": "This polar slab has a field of its own, which tilted the inner levels by about 0.14 eV a bilayer in a PBEsol test of one ending. That lowers the top's lines against the substrate's own by roughly 0.2 eV, which isn't taken out, and can be most of a shift.", "binding_energy_eV": {"Zn 2p3/2": {"r²SCAN": 1024.07, "HSE06": 1024.06, "PBEsol": 1024.09}, "O 1s": {"r²SCAN": 533.28, "HSE06": 533.11, "PBEsol": 533.52}}, "standard_deviation_of_those_atoms'_levels_in_r²SCAN_eV": {"Zn": 0.13, "O": 0.07}, "electronic_permittivity_in_the_slab's_middle_in_r²SCAN": 4.6, "change_of_the_vacuum_level_from_the_clean_face's_in_r²SCAN_eV": 0.98}, "lines": [{"line": "O 1s", "atom": "O1", "which_is": "O in H2O, bonded to 2 H, and to Zn of the surface", "atoms_like_it_with_itself": 1, "bond_lengths_ang": {"H": [1.0, 1.02], "surface Zn": [2.02]}, "hydrogen_bonds": ["donated to O, 1.60 Å from the H", "donated to O, 1.66 Å from the H"], "height_over_the_clean_face's_outermost_heavy_atom_ang": 0.7, "binding_energy_eV": {"r²SCAN": 535.4, "HSE06": 535.38, "PBEsol": 535.38}, "shifts": [{"from": "the substrate's own line", "eV": {"r²SCAN": 2.12, "HSE06": 2.26, "PBEsol": 1.85}, "initial-state_part_in_r²SCAN_eV": 0.44, "final-state_part_in_r²SCAN_eV": 1.68}, {"from": "free H2O's O bonded to 2 H", "eV": {"r²SCAN": -4.5, "HSE06": -4.52, "PBEsol": -4.52}, "initial-state_part_in_r²SCAN_eV": -1.63, "final-state_part_in_r²SCAN_eV": -2.87}], "in_r²SCAN": {"bader_charge_without_and_with_the_hole_e": [-1.35, -0.84], "species'_gain_of_bader_electrons_with_the_hole": 0.28, "correction_for_the_hole's_images_already_included_eV": 3.02}}, {"line": "Zn 2p3/2", "atom": "Zn2", "which_is": "surface Zn bonded to 3 O, and to O of the species", "atoms_like_it_with_itself": 1, "bond_lengths_ang": {"O": [1.97, 1.98, 1.99], "species O": [2.02]}, "height_over_the_clean_face's_outermost_heavy_atom_ang": -1.3, "binding_energy_eV": {"r²SCAN": 1024.44, "HSE06": 1024.5, "PBEsol": 1024.4}, "shifts": [{"from": "the substrate's own line", "eV": {"r²SCAN": 0.37, "HSE06": 0.44, "PBEsol": 0.31}, "initial-state_part_in_r²SCAN_eV": 0.11, "final-state_part_in_r²SCAN_eV": 0.26}], "in_r²SCAN": {"bader_charge_without_and_with_the_hole_e": [1.29, 1.88], "correction_for_the_hole's_images_already_included_eV": 2.77}}, {"line": "O 1s", "atom": "O3", "which_is": "surface O bonded to H and Zn", "atoms_like_it_with_itself": 1, "bond_lengths_ang": {"H": [0.96], "Zn": [1.95]}, "hydrogen_bonds": ["accepted from O, 2.05 Å from the H", "accepted from O, 1.60 Å from the H"], "height_over_the_clean_face's_outermost_heavy_atom_ang": 0.6, "binding_energy_eV": {"r²SCAN": 534.23, "HSE06": 534.15, "PBEsol": 534.33}, "shifts": [{"from": "the substrate's own line", "eV": {"r²SCAN": 0.96, "HSE06": 1.03, "PBEsol": 0.81}, "initial-state_part_in_r²SCAN_eV": -0.39, "final-state_part_in_r²SCAN_eV": 1.35}], "in_r²SCAN": {"bader_charge_without_and_with_the_hole_e": [-1.27, -0.81], "correction_for_the_hole's_images_already_included_eV": 3.04}}, {"line": "Zn 2p3/2", "atom": "Zn4", "which_is": "surface Zn bonded to 4 O", "atoms_like_it_with_itself": 2, "bond_lengths_ang": {"O": [1.97, 2.0, 2.01, 2.03]}, "height_over_the_clean_face's_outermost_heavy_atom_ang": -1.3, "binding_energy_eV": {"r²SCAN": 1024.5, "HSE06": 1024.56, "PBEsol": 1024.45}, "shifts": [{"from": "the substrate's own line", "eV": {"r²SCAN": 0.43, "HSE06": 0.5, "PBEsol": 0.37}, "initial-state_part_in_r²SCAN_eV": 0.22, "final-state_part_in_r²SCAN_eV": 0.21}], "in_r²SCAN": {"bader_charge_without_and_with_the_hole_e": [1.29, 1.85], "range_of_the_like_atoms'_initial-state_shifts_from_this_one_eV": [0.0, 0.08], "correction_for_the_hole's_images_already_included_eV": 2.76}}, {"line": "O 1s", "atom": "O5", "which_is": "surface O bonded to H and 2 Zn", "atoms_like_it_with_itself": 1, "bond_lengths_ang": {"H": [0.97], "Zn": [2.03, 2.03]}, "hydrogen_bonds": ["donated to O, 2.05 Å from the H"], "height_over_the_clean_face's_outermost_heavy_atom_ang": 0.1, "binding_energy_eV": {"r²SCAN": 533.82, "HSE06": 533.73, "PBEsol": 533.93}, "shifts": [{"from": "the substrate's own line", "eV": {"r²SCAN": 0.54, "HSE06": 0.61, "PBEsol": 0.4}, "initial-state_part_in_r²SCAN_eV": -0.37, "final-state_part_in_r²SCAN_eV": 0.91}], "in_r²SCAN": {"bader_charge_without_and_with_the_hole_e": [-1.27, -0.82], "correction_for_the_hole's_images_already_included_eV": 2.91}}, {"line": "O 1s", "atom": "O6", "which_is": "surface O bonded to H and 2 Zn", "atoms_like_it_with_itself": 1, "bond_lengths_ang": {"H": [0.96], "Zn": [2.05, 2.16]}, "hydrogen_bonds": ["accepted from O, 1.66 Å from the H"], "height_over_the_clean_face's_outermost_heavy_atom_ang": 0.2, "binding_energy_eV": {"r²SCAN": 534.45, "HSE06": 534.37, "PBEsol": 534.54}, "shifts": [{"from": "the substrate's own line", "eV": {"r²SCAN": 1.17, "HSE06": 1.26, "PBEsol": 1.02}, "initial-state_part_in_r²SCAN_eV": 0.09, "final-state_part_in_r²SCAN_eV": 1.08}], "in_r²SCAN": {"bader_charge_without_and_with_the_hole_e": [-1.29, -0.81], "correction_for_the_hole's_images_already_included_eV": 2.95}}], "agreement_of_the_functionals": {"shifts_whose_sign_they_agree_on": 7, "shifts_whose_sign_they_disagree_on": 0, "their_mean_span": "0.20 eV, or 14% of the shifts' mean size"}, "clean_face's_top_atoms'_binding_energies_in_r²SCAN_eV": ["O bonded to H and 3 Zn, 0.0 Å deep: 534.63", "Zn bonded to 5 O, 1.1 Å deep: 1024.53", "Zn bonded to 4 O, 1.4 Å deep: 1024.38", "O bonded to 4 Zn, 1.7 Å deep: 533.29", "O bonded to 4 Zn, 2.1 Å deep: 533.06"], "structure": {"about": "In Å, with z along the outward normal. The atoms with lines are numbered, and the rest of the species and the slab's nearest atoms follow.", "cell_ang": [[11.174, 0.0, 0.0], [-5.587, 9.677, 0.0], [0.0, 0.0, 22.0]], "atoms": ["O1 0.00 0.00 0.00", "Zn2 0.31 -0.17 -1.99", "O3 -2.08 1.56 -0.10", "Zn4 0.13 3.15 -1.98", "O5 -0.97 4.17 -0.61", "O6 -1.08 -2.30 -0.49", "H -0.79 0.63 0.07", "H -0.41 -0.90 0.09", "H -2.77 1.31 0.53", "H -1.40 -2.98 0.11", "H -1.33 3.46 -0.04", "Zn -2.56 1.34 -1.98", "O -1.54 -0.24 -2.65", "O -1.63 2.84 -2.83", "O 1.22 1.52 -2.45", "O 1.23 -1.88 -2.44", "O 1.24 4.73 -2.47", "Zn -2.41 4.47 -2.01", "Zn -2.38 -1.89 -2.03", "Zn 0.11 -3.49 -1.84", "O -1.60 -3.51 -2.83", "Zn 0.19 6.35 -1.97", "O -0.93 -5.23 -0.69", "O -1.60 6.10 -2.77", "Zn 1.22 1.43 -4.48", "Zn 1.22 -1.85 -4.47", "Zn 1.23 4.65 -4.49", "O 0.33 -0.21 -5.15", "O 0.32 3.03 -5.18", "Zn 3.15 1.36 -2.07", "Zn -1.58 -0.21 -4.61", "H -1.07 -5.46 0.23"]}, "run_times": ["the ground state of a slab in VASP, in PBEsol and then r²SCAN and then HSE06, with its answer to a field (117 atoms): 1,470 s on 16 vCPUs (AMD EPYC).", "a core hole of a slab in VASP, in PBEsol and then r²SCAN and then HSE06, 6 runs (117 atoms): 904 to 1,679 s each on 16 vCPUs (AMD EPYC, Intel Xeon)."]}